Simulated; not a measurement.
{"series": "Ions by the loss of OH from MCp(OH)2, in the gas", "what_changes": "the central atom, M", "about": "These values are gathered from the members' own records, and the series may have further members that aren't given here. A pair of members is compared in the methods that have both. The methods disagree on it if two put it in opposite orders, each by more than any stated margin, and it's otherwise too close to tell if one is within that margin. Signs are counted likewise. A percentage is null where the mean size is within the margin. Agreement between methods doesn't show that they're right.", "quantities": [{"quantity": "the threshold at 0 K of dissociative attachment, with the electron on what is lost, in eV", "methods_and_checks": ["A threshold is the least energy that an electron has to bring for the parts at rest, with no barrier or resonance calculated, and a negative one means that the step gives out energy. Single points in PySCF, in a triple-zeta basis with diffuse functions (quadruple zeta for CCSD(T)), on ωB97X-D3(BJ) structures, with a shared spin–orbit shift and, unless the value is vertical, zero-point energy. A member may never have been made. Each ion has the lowest form that any start reached. Other isomers weren't searched for, and may lie lower. Thresholds of attachment aren't checked against measurements."], "members": [{"member": "e⁻ + TiCp(OH)2 → TiCp(OH) + OH⁻", "ωB97M-V": 3.11, "PBE0-D3(BJ)": 3.16, "r²SCAN-D4": 3.29, "B2GP-PLYP-D3(BJ)": 3.13, "CCSD(T)": 3.21}, {"member": "e⁻ + ZrCp(OH)2 → ZrCp(OH) + OH⁻", "ωB97M-V": 3.8, "PBE0-D3(BJ)": 3.7, "r²SCAN-D4": 3.71, "B2GP-PLYP-D3(BJ)": 3.74, "CCSD(T)": 3.73}, {"member": "e⁻ + HfCp(OH)2 → HfCp(OH) + OH⁻", "note": "In ωB97M-V, HfCp(OH) is a mixture of spins (⟨S²⟩ is 0.31, against 0.00 for a pure singlet), and no energy is corrected for that.", "ωB97M-V": 3.74, "PBE0-D3(BJ)": 3.87, "r²SCAN-D4": 3.98, "B2GP-PLYP-D3(BJ)": 3.85, "CCSD(T)": 3.74}, {"member": "e⁻ + MoCp(OH)2 → MoCp(OH) + OH⁻", "note": "The methods disagree on the spin of MoCp(OH)2: the quartet is lower in PBE0-D3(BJ) and r²SCAN-D4, by up to 0.10 eV. The relaxed MoCp(OH)2 is taken as the doublet in every method.", "ωB97M-V": 2.06, "PBE0-D3(BJ)": 1.99, "r²SCAN-D4": 2.11, "B2GP-PLYP-D3(BJ)": 1.9, "CCSD(T)": 1.97}], "agreement": {"margin": 0.05, "all methods": {"on_each_member's_sign": {"agree": 4, "disagree": 0}, "on_each_pair's_order": {"agree": 5, "disagree": 1}}, "PBE0-D3(BJ) against ωB97M-V": {"on_each_member's_sign": {"agree": 4, "disagree": 0}, "on_each_pair's_order": {"agree": 5, "disagree": 1}, "mean_difference": 0.0025, "mean_absolute_difference_as_percent_of_the_mean_size": 2.8, "mean_absolute_difference_in_changes_between_members_as_percent_of_their_mean_size": 13.8}, "r²SCAN-D4 against ωB97M-V": {"on_each_member's_sign": {"agree": 4, "disagree": 0}, "on_each_pair's_order": {"agree": 5, "disagree": 1}, "mean_difference": 0.095, "mean_absolute_difference_as_percent_of_the_mean_size": 4.4, "mean_absolute_difference_in_changes_between_members_as_percent_of_their_mean_size": 19.1}, "B2GP-PLYP-D3(BJ) against ωB97M-V": {"on_each_member's_sign": {"agree": 4, "disagree": 0}, "on_each_pair's_order": {"agree": 5, "disagree": 1}, "mean_difference": -0.0225, "mean_absolute_difference_as_percent_of_the_mean_size": 2.8, "mean_absolute_difference_in_changes_between_members_as_percent_of_their_mean_size": 15.2}, "CCSD(T) against ωB97M-V": {"on_each_member's_sign": {"agree": 4, "disagree": 0}, "on_each_pair's_order": {"agree": 5, "disagree": 0, "too_close_to_tell": 1}, "mean_difference": -0.015, "mean_absolute_difference_as_percent_of_the_mean_size": 2.0, "mean_absolute_difference_in_changes_between_members_as_percent_of_their_mean_size": 10.9}}}, {"quantity": "the threshold at 0 K of dissociative ionisation, in eV", "methods_and_checks": ["A threshold is the least energy that an electron has to bring for the parts at rest, with no barrier or resonance calculated, and a negative one means that the step gives out energy. Single points in PySCF, in a triple-zeta basis with diffuse functions (quadruple zeta for CCSD(T)), on ωB97X-D3(BJ) structures, with a shared spin–orbit shift and, unless the value is vertical, zero-point energy. A member may never have been made. Each ion has the lowest form that any start reached. Other isomers weren't searched for, and may lie lower. The check that follows covers only the members that are marked as within it. On 16 measured thresholds of dissociative ionisation (of halomethanes, three hydrides and three carbonyls), ωB97M-V is off by a mean of 0.25 eV (2.1%), which passes the limit of 3% that was set beforehand, as do its trends."], "members": [{"member": "e⁻ + TiCp(OH)2 → TiCp(OH)⁺ + OH + 2 e⁻", "ωB97M-V": 10.89, "PBE0-D3(BJ)": 10.8, "r²SCAN-D4": 11.0, "B2GP-PLYP-D3(BJ)": 10.92, "CCSD(T)": 11.11}, {"member": "e⁻ + ZrCp(OH)2 → ZrCp(OH)⁺ + OH + 2 e⁻", "ωB97M-V": 11.15, "PBE0-D3(BJ)": 11.06, "r²SCAN-D4": 11.23, "B2GP-PLYP-D3(BJ)": 11.26, "CCSD(T)": 11.37}, {"member": "e⁻ + HfCp(OH)2 → HfCp(OH)⁺ + OH + 2 e⁻", "ωB97M-V": 11.54, "PBE0-D3(BJ)": 11.39, "r²SCAN-D4": 11.54, "B2GP-PLYP-D3(BJ)": 11.57, "CCSD(T)": 11.63}, {"member": "e⁻ + MoCp(OH)2 → MoCp(OH)⁺ + OH + 2 e⁻", "note": "The methods disagree on the spin of MoCp(OH)2: the quartet is lower in PBE0-D3(BJ) and r²SCAN-D4, by up to 0.10 eV. The relaxed MoCp(OH)2 is taken as the doublet in every method.", "ωB97M-V": 9.95, "PBE0-D3(BJ)": 9.64, "r²SCAN-D4": 9.78, "B2GP-PLYP-D3(BJ)": 9.79, "CCSD(T)": 9.92}], "agreement": {"margin": 0.05, "all methods": {"on_each_member's_sign": {"agree": 4, "disagree": 0}, "on_each_pair's_order": {"agree": 6, "disagree": 0}}, "PBE0-D3(BJ) against ωB97M-V": {"on_each_member's_sign": {"agree": 4, "disagree": 0}, "on_each_pair's_order": {"agree": 6, "disagree": 0}, "mean_difference": -0.16, "mean_absolute_difference_as_percent_of_the_mean_size": 1.5, "mean_absolute_difference_in_changes_between_members_as_percent_of_their_mean_size": 14.3}, "r²SCAN-D4 against ωB97M-V": {"on_each_member's_sign": {"agree": 4, "disagree": 0}, "on_each_pair's_order": {"agree": 6, "disagree": 0}, "mean_difference": 0.005, "mean_absolute_difference_as_percent_of_the_mean_size": 0.8, "mean_absolute_difference_in_changes_between_members_as_percent_of_their_mean_size": 18.3}, "B2GP-PLYP-D3(BJ) against ωB97M-V": {"on_each_member's_sign": {"agree": 4, "disagree": 0}, "on_each_pair's_order": {"agree": 6, "disagree": 0}, "mean_difference": 0.0025, "mean_absolute_difference_as_percent_of_the_mean_size": 0.8, "mean_absolute_difference_in_changes_between_members_as_percent_of_their_mean_size": 16.1}, "CCSD(T) against ωB97M-V": {"on_each_member's_sign": {"agree": 4, "disagree": 0}, "on_each_pair's_order": {"agree": 6, "disagree": 0}, "mean_difference": 0.125, "mean_absolute_difference_as_percent_of_the_mean_size": 1.3, "mean_absolute_difference_in_changes_between_members_as_percent_of_their_mean_size": 17.5}}}, {"quantity": "the threshold at 0 K of dissociative attachment, with the electron on what remains, in eV", "methods_and_checks": ["A threshold is the least energy that an electron has to bring for the parts at rest, with no barrier or resonance calculated, and a negative one means that the step gives out energy. Single points in PySCF, in a triple-zeta basis with diffuse functions (quadruple zeta for CCSD(T)), on ωB97X-D3(BJ) structures, with a shared spin–orbit shift and, unless the value is vertical, zero-point energy. A member may never have been made. Each ion has the lowest form that any start reached. Other isomers weren't searched for, and may lie lower. Thresholds of attachment aren't checked against measurements."], "members": [{"member": "e⁻ + ZrCp(OH)2 → ZrCp(OH)⁻ + OH", "note": "The methods disagree on the spin of ZrCp(OH)⁻: the doublet is lower in ωB97M-V, by up to 0.18 eV. The relaxed ZrCp(OH)⁻ is taken as the quartet in every method.", "ωB97M-V": 5.31, "PBE0-D3(BJ)": 4.92, "r²SCAN-D4": 4.92, "B2GP-PLYP-D3(BJ)": 5.28, "CCSD(T)": 5.21}, {"member": "e⁻ + HfCp(OH)2 → HfCp(OH)⁻ + OH", "note": "In the reference determinant of B2GP-PLYP-D3(BJ), HfCp(OH)⁻ is a mixture of spins (⟨S²⟩ is 1.05, against 0.75 for a pure doublet), which makes B2GP-PLYP-D3(BJ) less sure.", "ωB97M-V": 5.25, "PBE0-D3(BJ)": 5.18, "r²SCAN-D4": 5.28, "B2GP-PLYP-D3(BJ)": 5.35, "CCSD(T)": 5.14}, {"member": "e⁻ + MoCp(OH)2 → MoCp(OH)⁻ + OH", "note": "The methods disagree on the spin of MoCp(OH)2: the quartet is lower in PBE0-D3(BJ) and r²SCAN-D4, by up to 0.10 eV. The relaxed MoCp(OH)2 is taken as the doublet in every method. In the reference determinant of B2GP-PLYP-D3(BJ), MoCp(OH)⁻ is a mixture of spins (⟨S²⟩ is 1.63, against 0.75 for a pure doublet), which makes B2GP-PLYP-D3(BJ) less sure. Its own record has more doubts.", "ωB97M-V": 3.45, "PBE0-D3(BJ)": 3.38, "r²SCAN-D4": 3.47, "B2GP-PLYP-D3(BJ)": 3.72, "CCSD(T)": 3.26}], "agreement": {"margin": 0.05, "all methods": {"on_each_member's_sign": {"agree": 3, "disagree": 0}, "on_each_pair's_order": {"agree": 2, "disagree": 1}}, "PBE0-D3(BJ) against ωB97M-V": {"on_each_member's_sign": {"agree": 3, "disagree": 0}, "on_each_pair's_order": {"agree": 2, "disagree": 1}, "mean_difference": -0.177, "mean_absolute_difference_as_percent_of_the_mean_size": 3.8, "mean_absolute_difference_in_changes_between_members_as_percent_of_their_mean_size": 17.2}, "r²SCAN-D4 against ωB97M-V": {"on_each_member's_sign": {"agree": 3, "disagree": 0}, "on_each_pair's_order": {"agree": 2, "disagree": 1}, "mean_difference": -0.113, "mean_absolute_difference_as_percent_of_the_mean_size": 3.1, "mean_absolute_difference_in_changes_between_members_as_percent_of_their_mean_size": 22.6}, "B2GP-PLYP-D3(BJ) against ωB97M-V": {"on_each_member's_sign": {"agree": 3, "disagree": 0}, "on_each_pair's_order": {"agree": 2, "disagree": 1}, "mean_difference": 0.113, "mean_absolute_difference_as_percent_of_the_mean_size": 2.9, "mean_absolute_difference_in_changes_between_members_as_percent_of_their_mean_size": 16.1}, "CCSD(T) against ωB97M-V": {"on_each_member's_sign": {"agree": 3, "disagree": 0}, "on_each_pair's_order": {"agree": 3, "disagree": 0}, "mean_difference": -0.133, "mean_absolute_difference_as_percent_of_the_mean_size": 2.9, "mean_absolute_difference_in_changes_between_members_as_percent_of_their_mean_size": 4.8}}}]}